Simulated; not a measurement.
{"formula": "YbYAl6(BO3)8", "space_group": "R32", "property": "Bader charges", "method": {"name": "r²SCAN, with Bader's analysis of the density", "program": "our DFT code", "known_error": "In our tests on over 100 crystals, our DFT code's and VASP's mean charges of an element differed by 0.01 e in the median, and by about 0.3 e at most, in perchlorates, where our DFT code's match a calculation with all the electrons."}, "notes": ["Sites are numbered by element in the order of the structure's list, and are given only where an element's atoms differ by 0.05 e or more.", "A Bader charge is not an oxidation state: in a salt it's usually smaller, and in an alloy it also counts how the atoms share the space.", "Our own script averages the atoms' charges, and gives any maximum of the density on a bond between two like atoms of a non-metal or metalloid to those atoms.", "The values leave out spin–orbit coupling.", "The remaining notes are on the crystal's structure and ground state.", "r²SCAN binds trivalent Yb too weakly, by about 0.6 eV for each Yb atom beyond its usual error, and divalent YbCl₂ by 0.4, in our tests against measurement. It also puts Yb's filled 4f levels too high, which narrows the gap of a compound of divalent Yb or closes it.", "Beside the open 4f shell of trivalent Ce, Eu or Yb, the gap in r²SCAN usually opens at the 4f levels, and was 4 to 8 times too narrow in our tests on five oxides.", "r²SCAN can choose the wrong magnetic order, or give one to a crystal that really has none."], "caution": "The crystal's structure or ground state is in some doubt; see the notes after the results.", "values": {"mean_charges_e": {"Yb": 2.25, "Y": 2.32, "Al": 2.61, "B": 2.43, "O": -1.65}, "charges_of_unlike_sites_e": {"O1": -1.68, "O2": -1.68, "O3": -1.63, "O4": -1.63}, "mean_basin_volumes_Å3": {"Yb": 12.3, "Y": 12.4, "Al": 3.2, "B": 1.4, "O": 12.6}}, "structure": {"cell": {"a": 9.277, "c": 14.421}, "sites": [["Yb", "3a", 0, 0, 0], ["Y", "3b", 0, 0, 0.5], ["Al", "9d", 0.5556, 0, 0], ["Al", "9e", 0.5559, 0, 0.5], ["B", "6c", 0, 0, 0.2499], ["B", "18f", 0.0009, 0.4437, 0.7497], ["O", "18f", 0.0006, 0.5919, 0.2498], ["O", "18f", -0.0005, 0.851, 0.2501], ["O", "18f", 0.033, 0.218, 0.4061], ["O", "18f", 0.0331, 0.2152, 0.9066]], "relaxed_in": "r²SCAN", "starting_structure": "a calculated one from the Alexandria database"}, "ground_state": {"method": "r²SCAN", "program": "our DFT code", "energy_above_hull_meV_per_atom": 0, "magnetic_order": "ferromagnetic", "kind_of_order_is_decided_in_this_method": false}, "notes_on_the_results": {"notes": ["The remaining notes are on the crystal's structure and ground state.", "The magnetic order is undecided, since the lowest states are too close to rank with confidence. The spins lie 7.2 Å or more apart and hardly couple, so they would be paramagnetic at all but the lowest temperatures.", "A distortion to a lower symmetry shifts atoms by up to 0.03 Å, which is averaged out in the structure that is given."]}, "run_times": {"this_property": ["Our DFT code, r²SCAN single point with Bader charges (40 atoms, 120 k-points, spin-polarised): 5.7 min on 16 vCPUs (Intel Xeon)."]}}